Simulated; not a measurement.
{"formula": "Au2GaBi", "space_group": "Pmmn", "property": "optical response and colour of a metal", "method": {"name": "r²SCAN", "program": "dft", "known_error": "In our tests on 21 metals, its reflectance near 633 nm missed the measured one by 4 percentage points in the median, but by 19 to 28 in copper, TiN and AuAl₂, and in an earlier test by 38 in VN."}, "notes": ["The spectrum is that of independent particles, without local fields or spin–orbit coupling. The free electrons' damping isn't calculated, but taken as 0.1 eV. The transitions between bands are smeared by 0.1 eV, and their lifetimes, which would smooth peaks and dips, are left out.", "A reflectance is a flat surface's at normal incidence, and the colour is that of its mirror reflection in daylight. They and ε are means over polarisations. The film is free-standing and has that mean ε, and the sunlight is AM1.5G. The sphere is far smaller than the wavelength, and a value for a range is a mean over photon energy.", "r²SCAN puts the filled d bands of Au too high, so any transitions from them begin too low, in a true metal by some tenths of an eV.", "The lowest plasmon is taken as the first energy at which ε₁ rises through zero with an ε₂ under 2, or under 5 if that zero is sharp. The strongest peak of energy loss can lie far higher. Over 8 eV ε₁ often grazes zero, so the plasmon can be many eV wide, and another zero could have counted. Its energy hasn't been tested against measurement."], "structure": {"origin_choice": 2, "cell": {"a": 4.158, "b": 5.557, "c": 7.697}, "sites": [["Au", "4e", 0.25, 0.503, 0.2095], ["Ga", "2a", 0.25, 0.25, 0.9184], ["Bi", "2b", 0.25, 0.75, 0.5773]], "relaxed_in": "r²SCAN", "starting_structure": "a calculated one from the Alexandria database"}, "values": {"unscreened_plasma_energy_of_free_electrons_eV": 6.04, "least_unscreened_plasma_energy_over_polarisations_eV": 5.63, "polarisation_of_plasmon_and_onset": "along a", "lowest_plasmon_eV": 11.66, "interband_onset_eV": null, "reflectance_percent": {"450 nm": 70, "550 nm": 76, "633 nm": 78, "650 nm": 78}, "permittivity_at_633_nm": {"ε1": -23, "ε2": 20}, "interband_ε2": {"0.5 eV": 102, "0.75 eV": 84, "1 eV": 55, "1.25 eV": 44, "1.5 eV": 37, "2 eV": 18, "3 eV": 8.5, "5 eV": 5.5}, "plasmonic_quality_−ε1/ε2_at_633_nm": 1.1, "colour_CIELAB": {"L*": 90, "a*": 0, "b*": 4, "C*": 4}, "sunlight_absorbed_by_an_opaque_piece_percent": 24, "daylight_through_a_10_nm_film_percent": 21, "width_of_hyperbolic_range_eV": 0.0, "absorption_of_a_small_sphere_in_water_um2_per_um3": {"400 to 700 nm": 14, "700 to 1350 nm": 2.5}, "mean_interband_ε2_from_800_to_2500_nm": 62}, "ground_state": {"method": "r²SCAN", "program": "dft", "energy_above_hull_meV_per_atom": 26, "magnetic_order": "none"}, "notes_on_the_results": {"notes": ["The free electrons' plasma energy is 6.04 eV (6.5 along a, 5.6 along b and 6.0 along c). The plasmon is given for light polarised along a, where the crystal conducts best. With the transitions between bands, the lowest plasmon lies at 11.66 eV, where that polarisation's ε₁ rises through zero and ε₂, with the free electrons' part, is 1.4.", "For light polarised along a, the ε₂ of the transitions between bands is already over 1 at 0.3 eV, the lowest energy that is looked at, so no onset is given. A clear window, in which it stays under 1 just above the plasmon, is looked for only where the plasmon lies under 5 eV.", "At 633 nm, depending on the polarisation, it reflects 78% along a, 74% along b and 82% along c, a contrast of 8 points.", "The absorption of a small sphere of it in water has no strong, clear peak between 0.5 and 5 eV, but rises to 95 μm² per μm³ by 5 eV. The sphere's plasmon needs ε₁ near −3.5 and a small ε₂."]}, "run_times": {"this_property": ["r²SCAN single point with independent-particle optics (8 atoms, 336 k-points, 168-point k-mesh for the optics, 119 bands, k·p interpolation between the k-points): 90 s on 4 vCPUs (AMD EPYC)."]}}